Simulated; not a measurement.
{"series": "Loss of NMe2 from Hf(NMe2)ₙCp₄₋ₙ as a radical, in the gas", "what_changes": "the number of NMe2 ligands, n", "about": "These values are gathered from the members' own records, and the series may have further members that aren't given here. A pair of members is compared in the methods that have both. The methods disagree on it if two put it in opposite orders, each by more than any stated margin, and it's otherwise too close to tell if one is within that margin. Signs are counted likewise. A percentage is null where the mean size is within the margin. Agreement between methods doesn't show that they're right.", "quantities": [{"quantity": "the reaction's enthalpy at 298 K, in kJ/mol", "methods_and_checks": ["Single points, in Gaussian bases, on PBE0-D3(BJ) structures, with shared vibrational and spin–orbit terms. CCSD(T) is in a triple-zeta basis, with MP2's correction to quadruple zeta. A member may never have been made. The check that follows covers only the members that are marked as within it. On 30 measured transition metals' bond enthalpies (nearly all to F, Cl or methyl, and none of them to Zr or Hf), ωB97M-V is off by a mean of 18 kJ/mol (4.8%), and passes the marks that were set beforehand."], "members": [{"member": "HfCp2(NMe2)2", "ωB97M-V": 311.3, "PBE0-D3(BJ)": 293.0, "r²SCAN-D4": 285.9, "ωB97M(2)": 318.7}, {"member": "HfCp(NMe2)3", "ωB97M-V": 376.3, "PBE0-D3(BJ)": 357.4, "r²SCAN-D4": 348.9, "ωB97M(2)": 383.1, "CCSD(T)": 381.8}, {"member": "Hf(NMe2)4", "ωB97M-V": 394.5, "PBE0-D3(BJ)": 374.2, "r²SCAN-D4": 362.5, "ωB97M(2)": 398.0, "CCSD(T)": 396.3}], "agreement": {"margin": 4.0, "all methods": {"on_each_member's_sign": {"agree": 3, "disagree": 0}, "on_each_pair's_order": {"agree": 3, "disagree": 0}}, "PBE0-D3(BJ) against ωB97M-V": {"on_each_member's_sign": {"agree": 3, "disagree": 0}, "on_each_pair's_order": {"agree": 3, "disagree": 0}, "mean_difference": -19.2, "mean_absolute_difference_as_percent_of_the_mean_size": 5.3, "mean_absolute_difference_in_changes_between_members_as_percent_of_their_mean_size": 2.4}, "r²SCAN-D4 against ωB97M-V": {"on_each_member's_sign": {"agree": 3, "disagree": 0}, "on_each_pair's_order": {"agree": 3, "disagree": 0}, "mean_difference": -28.3, "mean_absolute_difference_as_percent_of_the_mean_size": 7.8, "mean_absolute_difference_in_changes_between_members_as_percent_of_their_mean_size": 7.9}, "ωB97M(2) against ωB97M-V": {"on_each_member's_sign": {"agree": 3, "disagree": 0}, "on_each_pair's_order": {"agree": 3, "disagree": 0}, "mean_difference": 5.9, "mean_absolute_difference_as_percent_of_the_mean_size": 1.6, "mean_absolute_difference_in_changes_between_members_as_percent_of_their_mean_size": 4.7}, "CCSD(T) against ωB97M-V": {"on_each_member's_sign": {"agree": 2, "disagree": 0}, "on_each_pair's_order": {"agree": 1, "disagree": 0}, "mean_difference": 3.65, "mean_absolute_difference_as_percent_of_the_mean_size": 0.9, "mean_absolute_difference_in_changes_between_members_as_percent_of_their_mean_size": 20.3}}}, {"quantity": "the length of the bond that breaks, in Å", "methods_and_checks": ["Relaxed in PBE0-D3(BJ), in the DFT code. On 33 measured gas-phase bond lengths, PBE0-D3(BJ) is off by a mean of 0.009 Å (0.5%), and passes the marks that were set beforehand."], "members": [{"member": "HfCp2(NMe2)2", "PBE0-D3(BJ)": 2.074}, {"member": "HfCp(NMe2)3", "PBE0-D3(BJ)": 2.047}, {"member": "Hf(NMe2)4", "PBE0-D3(BJ)": 2.037}]}]}